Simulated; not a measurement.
{"step": "Si–Si + H₂O → Si–OH + H–Si", "site": "a vacancy of O", "place": "1.1 Å into the amorphous SiO₂ from interface 2, the N face, (000-1), of Al₀.₂₅Ga₀.₇₅N under SiO₂", "stack": "SiO₂ on the polar faces of Al₀.₂₅Ga₀.₇₅N", "series": ["the reactions of one O vacancy (at O246, a vacancy of O) in a stack of SiO₂ on the polar faces of Al₀.₂₅Ga₀.₇₅N, by the reagent"], "model": "The clean cell has 266 atoms and is 11.5 × 11.5 Å in the plane. It repeats 12 Å of Al₀.₂₅Ga₀.₇₅N and 13 Å of amorphous SiO₂, with no vacuum. In the plane the Al₀.₂₅Ga₀.₇₅N has r²SCAN's lattice constant of GaN (a = 3.184 Å). About a quarter of each plane's cations are Al, at random, but its band edges are an ordered alloy's. The film is one small, fully bonded network of about 2.3 g/cm³, which stands in for the glass. Interface 1 has nine Ga–O and three Al–O bonds to the film. Interface 2 has seven N–Si and four N–Ga bonds to the film, with four Ga atoms in the film beside it. Both faces' bonding was chosen by counting electrons, to fill every bond and to offset the crystal's polarisation. The cell has one threefold Al atom and three threefold O atoms. The cell began with the bonds of a model of SiO₂ on the polar faces of GaN. That is one of 48 networks that were annealed by switching bonds under a model of springs, with six H atoms on chosen sorts of site. The learned potential PET-MAD relaxed the lowest, and r²SCAN chose among eight for a low energy, a clean gap, a small field in the channel and a usual density. The cell was aged until 47 anneals and pushes with PET-MAD proposed nothing that r²SCAN put 0.01 eV lower. r²SCAN then relaxed its atoms and its period. A real interface has many local structures, and this is only one.", "method": "Plane-wave PAW DFT in our DFT code, with waves that fade out about a cutoff of 510 eV and end at 561, the one k-point (¼, ¼, ¼) and 0.01 eV of Gaussian smearing. A model of springs sketched routes for this step, with its possible partners and the sides from which they meet. PET-MAD and another learned potential followed those, and proposed 7 routes. The meta-GGA r²SCAN took a single point at each one's top, and relaxed the ends of each, with all atoms free in a fixed lattice. It ran a climbing-image nudged elastic band of five inner images on 3 of them, and the one with about the lowest top is given, with a preference for the named bonds and for low ends. The screened hybrid HSE06 then relaxed that route's ends and band again. The values in the double range-separated hybrid HISS are single points on HSE06's structures. The values in r²SCAN+rVV10 and the GGA RPBE are single points on r²SCAN's structures. The periodic images of each stage's fitted dipole are removed by this study's own model of layered dielectrics. Every functional's start, top and end were solved with a search for lower electronic states. This is one step at one site of one model, and another mechanism can be lower. The energies have no vibrations, tunnelling or temperature.", "known_errors": "Against 10 measured activation energies of H₂'s reaction with dangling bonds and of the H's loss, with zero-point terms, HSE06 was 0.35 eV off on average (16% of their size). That missed our marks, but beat predicting no change between like cases. The others' mean misses were: HISS 0.36 eV (17%), r²SCAN 0.39 eV (18%). At the Si and Ge of a channel, its barriers counted from H₂ in the gas were on average 0.33 eV too low (21%), and its energies to free an H atom 0.48 eV too high (18%). Some of the measured barriers count from H₂ dissolved in the oxide, which could move that first error by 0.1 eV (6%) either way. Those are all in Si, SiGe, SiC or SiO₂, and no other material's, passivant's or step's energy was checked. In 162 cases drawn at random, a wider search from another seed found a top over 0.1 eV lower in r²SCAN for 11, by up to 1.05 eV (65% of its barrier). In 124 cases, VASP's r²SCAN barrier on the same structures differed by 0.01 eV on average (0.9%). A site alone was relaxed once from the clean stack's structure, with no search for lower forms. ", "notes": ["In HSE06 and r²SCAN the step between the relaxed ends differs from its name, as N11–Si206 also breaks and Si206–H269 also forms.", "In HSE06 and r²SCAN the program warned that an end may lie above its minimum, which would make the barrier from it too low.", "In HSE06 the path passes a well of at least 1.24 eV, so it is more than one step, and only one of its tops was climbed.", "In HSE06 the path dips at least 1.24 eV under its end on that side of the top, so the barrier from that dip is higher.", "In r²SCAN the path passes a well of at least 1.21 eV, so it is more than one step, and only one of its tops was climbed.", "In r²SCAN the path dips at least 1.21 eV under its end on that side of the top, so the barrier from that dip is higher.", "In r²SCAN another route's start, with the reactants placed otherwise, lies 0.51 eV under this one's, so the barrier from there is that much higher.", "In HSE06 and HISS the top has an electron in the stack's own bands, or on atoms further from the site. Its energy then may depend on this thin cell, so no barrier or reaction energy uses it."], "conventions": "The reaction energy is the end's less the start's. Each is this route's own local minimum, with the reactants or the products side by side, and their lowest form can lie well under it. Atoms keep their numbers in the clean stack, but for added ones and the site's own H, which follow those, and z runs across the layers. Each near atom is given in one periodic image, so a bond may cross the cell's edge. An IAO charge is an atom's charge in our DFT code's intrinsic atomic orbitals.", "bonds_in_HSE06": {"broken": ["N11–Si206", "Si206–Si209", "O267–H269"], "formed": ["Si206–O267", "Si206–H269", "Si209–H269"]}, "barrier_eV": {"r²SCAN": 1.69, "r²SCAN+rVV10": 1.66, "RPBE": 2.21}, "reverse_barrier_eV": {"r²SCAN": 1.6, "r²SCAN+rVV10": 1.55, "RPBE": 1.88}, "reaction_energy_eV": {"HSE06": 0.26, "HISS": 0.14, "r²SCAN": 0.09, "r²SCAN+rVV10": 0.11, "RPBE": 0.33}, "eV over the neutral site alone and H₂O in the gas": {"start": {"HSE06": -0.16, "HISS": -0.23, "r²SCAN": -0.37, "r²SCAN+rVV10": -0.58, "RPBE": 0.19}, "top": {"r²SCAN": 1.32, "r²SCAN+rVV10": 1.09, "RPBE": 2.4}, "end": {"HSE06": 0.1, "HISS": -0.09, "r²SCAN": -0.28, "r²SCAN+rVV10": -0.46, "RPBE": 0.52}}, "agreement_of_the_functionals": {"all_give_the_reaction_energy_one_sign": true}, "paths": {"HSE06": {"note": "These energies are of the electronic state that the band followed. With the atoms unmoved, the search for lower states lowered the top by 0.15 eV. Only the start, top and end were searched.", "distance_along_it_angstrom": [0.0, 1.99, 6.97, 9.9, 14.62, 17.77, 21.55], "uncorrected_energy_eV": [0.0, 0.22, 2.12, 1.57, -0.97, 0.15, 0.26], "lengths_angstrom": {"N11–Si206": [1.83, 1.81, 1.76, 1.77, 1.77, 1.75, 3.06], "Si206–Si209": [2.35, 2.35, 2.65, 2.91, 2.9, 3.07, 2.86], "Si206–O267": [2.84, 2.95, 1.82, 1.6, 1.63, 1.7, 1.6], "Si206–H269": [3.64, 3.52, 4.62, 3.98, 2.71, 3.1, 1.65], "Si209–H269": [3.59, 2.55, 2.28, 2.15, 4.09, 2.22, 1.6], "O267–H269": [0.96, 0.96, 3.24, 2.43, 2.58, 2.05, 2.55]}}, "r²SCAN": {"distance_along_it_angstrom": [0.0, 2.33, 7.03, 10.64, 14.93, 18.12, 22.02], "uncorrected_energy_eV": [0.0, 0.07, 0.3, 1.69, -1.12, -0.12, 0.09], "lengths_angstrom": {"N11–Si206": [1.83, 1.82, 1.79, 1.77, 1.77, 1.75, 3.07], "Si206–Si209": [2.35, 2.35, 2.35, 2.95, 2.89, 3.08, 2.87], "Si206–O267": [2.83, 2.86, 2.64, 1.59, 1.63, 1.71, 1.6], "Si206–H269": [3.62, 3.53, 4.64, 3.7, 2.76, 3.11, 1.64], "Si209–H269": [3.58, 2.71, 2.43, 2.12, 4.13, 2.35, 1.61], "O267–H269": [0.96, 0.97, 2.95, 2.18, 2.62, 2.09, 2.54]}}}, "hydrogen's_vibrations_in_r²SCAN": {"moving_atoms_with_all_others_held": ["H269"], "harmonic_modes_per_cm": {"start": [418, 1136, 3675], "top": [569, 1311, 2503], "end": [814, 1325, 1856]}, "note": "The top's unstable mode needs atoms that are held here, so it isn't among these, and the top's zero-point term keeps a mode too many.", "zero_point_energy_to_add_eV": {"barrier": {"H": -0.052, "D": -0.037}, "reverse_barrier": {"H": 0.024, "D": 0.017}, "reaction_energy": {"H": -0.076, "D": -0.054}}}, "rates": {"about": "Estimates as (kT/h) exp(−barrier/kT), with any zero-point term above, and with no entropy or tunnelling. They are for atoms that already lie as at that end, so the supply of a reactant isn't in them. A barrier under 0.15 eV has none, nor has a path with no top between its ends, or an end that is held or that lies over a dip. The isotope ratio is from the harmonic partition functions of the modes above. An error of 0.1 eV is a factor of 18 at 125 °C, and of 6 at 400 °C.", "forward at 125 °C": {"log10_per_second": {"r²SCAN": -7.8, "r²SCAN+rVV10": -7.4, "RPBE": -14.4}, "spread_in_decades": 7.0, "rate_over_that_with_D_for_every_moving_H": 1.7}, "forward at 400 °C": {"log10_per_second": {"r²SCAN": 0.9, "r²SCAN+rVV10": 1.1, "RPBE": -3.0}, "spread_in_decades": 4.1, "rate_over_that_with_D_for_every_moving_H": 1.4}}, "electrons_in_HSE06": {"gap of Al₀.₂₅Ga₀.₇₅N, eV": 3.72, "start": {"iao_charges": {"O267": -0.78, "H268": 0.39, "H269": 0.39, "Si206": 1.26, "Si209": 1.3}, "localised orbitals over the valence edge of Al₀.₂₅Ga₀.₇₅N": [{"eV": 0.62, "spin": "both", "filling": 1.0, "largest_shares": {"Si206": 0.2, "Si209": 0.18, "O170": 0.14, "O160": 0.08}}]}, "top": {"iao_charges": {"O267": -0.85, "H268": 0.4, "H269": 0.44, "Si206": 1.51, "Si209": 1.59}, "hirshfeld_spins": {"Si206": -0.2, "Si209": -0.11, "O267": -0.08, "O170": -0.07}}, "end": {"iao_charges": {"O267": -0.81, "H268": 0.43, "H269": -0.22, "Si206": 1.73, "Si209": 1.57}, "localised orbitals over the valence edge of Al₀.₂₅Ga₀.₇₅N": [{"eV": 0.72, "spin": "both", "filling": 1.0, "largest_shares": {"N11": 0.6}}, {"eV": 5.88, "spin": "both", "filling": 0.0, "largest_shares": {"H269": 0.09, "Si206": 0.07, "Si209": 0.05, "Ga140": 0.03}}]}}, "ends_in_HSE06": {"start": [{"atom": "O267", "bonds_angstrom": {"H269": 0.961, "H268": 0.962}, "bond_angles_degrees": [104.7]}, {"atom": "H268", "bonds_angstrom": {"O267": 0.962}}, {"atom": "H269", "bonds_angstrom": {"O267": 0.961}}, {"atom": "Si206", "bonds_angstrom": {"O160": 1.572, "O251": 1.665, "N11": 1.826, "Si209": 2.351}, "bond_angles_degrees": [101.4, 101.6, 102.3, 105.6, 116.5, 126.0]}, {"atom": "Si209", "bonds_angstrom": {"O162": 1.591, "O170": 1.601, "N5": 1.818, "Si206": 2.351}, "bond_angles_degrees": [97.1, 99.8, 105.8, 110.8, 111.4, 130.8]}], "end": [{"atom": "O267", "bonds_angstrom": {"H268": 0.957, "Si206": 1.596}, "bond_angles_degrees": [124.3]}, {"atom": "H268", "bonds_angstrom": {"O267": 0.957}}, {"atom": "H269", "bonds_angstrom": {"Si209": 1.603, "Si206": 1.652}, "bond_angles_degrees": [122.7]}, {"atom": "Si206", "bonds_angstrom": {"O160": 1.547, "O267": 1.596, "O251": 1.628, "H269": 1.652}, "bond_angles_degrees": [92.6, 103.5, 113.1, 113.9, 114.0, 117.0]}, {"atom": "Si209", "bonds_angstrom": {"O162": 1.566, "O170": 1.575, "H269": 1.603, "N5": 1.745}, "bond_angles_degrees": [95.9, 98.9, 109.5, 111.8, 117.4, 119.6]}]}, "near_atoms_in_HSE06_angstrom": {"start": {"H269": [2.23, 2.05, -1.99], "O162": [0.08, 1.18, 0.82], "Si209": [1.55, 1.2, 1.43], "O170": [2.46, 0.04, 0.82], "Ga161": [-1.66, 1.54, 1.24], "O248": [0.52, -0.8, -2.68], "O267": [2.71, 1.86, -1.18], "N5": [1.33, 0.98, 3.23], "Si200": [0.23, 0.37, -3.75], "Ga18": [0.83, -0.78, 3.88], "Si179": [-0.28, 4.26, 1.09], "O215": [1.49, 1.41, -3.77], "Ga169": [4.18, -0.4, 1.26], "Ga21": [-0.06, 2.26, 3.76], "O249": [0.66, 4.29, -0.24], "O210": [-0.24, 3.54, -2.53], "Si206": [3.19, 2.89, 1.43], "H268": [2.53, 0.94, -0.99], "N6": [0.3, 4.05, 2.88], "Al23": [3.06, 1.4, 3.89], "O251": [4.56, 2.04, 1.0], "Si183": [0.37, 4.82, -1.76], "O160": [3.03, 4.33, 0.82], "N11": [3.45, 3.14, 3.22], "Si184": [2.7, 1.55, -4.84], "O232": [4.02, 2.07, -4.0], "Si192": [-5.39, 2.58, 1.23], "Ga24": [2.12, 4.5, 3.68], "Ga157": [3.56, -5.38, 1.09], "O255": [-5.66, 4.16, 1.09]}, "top, those over 0.1 Å from the start": {"H269": [0.0, 0.0, 0.0], "O162": [-0.05, 0.5, 0.82], "Si209": [1.46, 1.01, 1.42], "O170": [2.51, 0.22, 0.54], "Ga161": [-1.8, 1.48, 1.22], "O248": [0.44, -0.7, -2.59], "O267": [1.49, 2.66, 1.11], "N5": [1.28, 0.9, 3.16], "Si179": [0.1, 4.0, 1.15], "O249": [0.96, 4.38, -0.51], "O210": [-0.24, 3.67, -2.66], "Si206": [3.25, 2.96, 1.41], "H268": [1.96, 4.39, -0.28], "N6": [0.32, 3.99, 3.02], "Al23": [3.04, 1.38, 3.78], "O251": [4.58, 2.09, 0.87], "Si183": [0.41, 4.96, -1.98], "O160": [3.13, 4.38, 0.64], "Si184": [2.77, 1.56, -4.75], "O232": [4.08, 2.1, -3.9], "Ga157": [3.61, -5.3, 1.12]}, "end, those over 0.1 Å from the start": {"H269": [1.89, 2.53, 1.22], "O162": [-0.03, 0.86, 0.77], "Si209": [1.39, 1.02, 1.41], "O170": [2.6, 0.35, 0.66], "O267": [2.81, 2.66, -1.15], "O215": [1.56, 1.38, -3.7], "O249": [0.7, 4.38, -0.19], "Si206": [3.25, 2.92, 0.36], "H268": [2.75, 1.8, -1.55], "O251": [4.58, 2.09, 0.82], "O160": [3.17, 4.41, 0.78], "N11": [3.45, 3.15, 3.41]}}, "other_routes_in_r²SCAN": ["Its top lies 0.46 eV over the given one's, and in it Si206–O255 also forms.", "Its top lies 2.14 eV over the given one's, and in it N11–Si206 also breaks and Si206–H269 also forms."], "run_times": ["r²SCAN relaxation in our DFT code (266 atoms): 43 s on 16 vCPUs (AMD EPYC).", "r²SCAN single point with a search for lower states in our DFT code, 2 runs (265 to 266 atoms): 146 to 1,121 s each on 16 vCPUs (AMD EPYC, Intel Xeon).", "sketches of the reaction's routes from a model of springs: 3 s on 2 vCPUs (AMD EPYC).", "searches for saddles and their ends with a learned potential, and not DFT (268 atoms): 112 s on one shared H100.", "r²SCAN single point in our DFT code, 7 runs (268 atoms): 51 to 113 s each on 16 vCPUs (AMD EPYC, AMD EPYC 9755, Intel Xeon, Intel Xeon 6975P-C).", "r²SCAN relaxation of a reaction's end in our DFT code, 15 runs (265 to 268 atoms): 129 to 667 s each on 16 vCPUs (AMD EPYC, AMD EPYC 9755, Intel Xeon, Intel Xeon 6975P-C, Intel Xeon Platinum 8488C).", "search of the reaction's routes with the learned potential PET-MAD (268 atoms): 1,126 s on 16 vCPUs (Intel Xeon).", "r²SCAN elastic band in our DFT code (268 atoms): 6,371 s on 16 vCPUs (Intel Xeon).", "r²SCAN elastic band in our DFT code, 2 runs (268 atoms): 246 to 294 s each on one H100.", "r²SCAN relaxation of a reaction's end in our DFT code, 2 runs (268 atoms): 10 to 11 s each on one H100.", "r²SCAN single point with a search for lower states in our DFT code, 3 runs (268 atoms): 12 to 13 s each on one H100.", "HSE06 relaxation in our DFT code (266 atoms): 25 s on one H100.", "HSE06 single point with a search for lower states in our DFT code (266 atoms): 35 s on one H200.", "HSE06 relaxation of a reaction's end in our DFT code, 2 runs (268 atoms): 18 s each on one H100.", "HSE06 elastic band in our DFT code (268 atoms): 374 s on one H100.", "HSE06 single point with a search for lower states in our DFT code, 3 runs (268 atoms): 38 to 60 s each on one H100.", "HSE06 relaxation of a reaction's end in our DFT code (265 atoms): 684 s on 16 vCPUs (Intel Xeon).", "HSE06 single point with a search for lower states in our DFT code (265 atoms): 802 s on 32 vCPUs (Intel Xeon).", "HISS single point with a search for lower states in our DFT code, 4 runs (266 to 268 atoms): 53 to 102 s each on one H100.", "HISS single point with a search for lower states in our DFT code (265 atoms): 809 s on 32 vCPUs (AMD EPYC).", "RPBE single point with a search for lower states in our DFT code, 3 runs (268 atoms): 11 s each on one H100.", "RPBE single point with a search for lower states in our DFT code, 2 runs (265 to 266 atoms): 88 to 142 s each on 16 vCPUs (AMD EPYC).", "r²SCAN+rVV10 single point with a search for lower states in our DFT code, 3 runs (268 atoms): 12 s each on one H100.", "r²SCAN+rVV10 single point with a search for lower states in our DFT code, 2 runs (265 to 266 atoms): 160 to 241 s each on 16 vCPUs (AMD EPYC, AMD EPYC 9755).", "r²SCAN displacements of hydrogen in our DFT code, 3 runs (268 atoms): 286 to 337 s each on 16 vCPUs (Intel Xeon 6975P-C)."]}